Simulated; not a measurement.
{"formula": "Na6VBr6Cl2", "space_group": "Fm-3m", "property": "magnetic ordering temperature, exchange couplings and magnons", "method": {"name": "r²SCAN+U+rVV10 (U = 1 eV on V) fit to collinear orders' energies, with a classical Monte Carlo", "program": "The DFT code and UppASD 6.0.2", "known_error": "On oxides and fluorides with a U it was mostly too low, and came within a quarter of the measured ordering temperature for 7 of 9 in our first test but only 1 of 11 in a second, where it gave 0.1 to 2 times the measured one, and it was far too high for a ferromagnetic iodide."}, "notes": ["These values belong to the calculated collinear order, which may well not be the real one, and another order would have others.", "The couplings are from the energies of collinear orders, with the relaxed crystal held. 4 runs were made, in cells of up to 30 atoms. The k-meshes have 16 to 18 points.", "The Curie–Weiss temperature is much rougher than an ordering temperature, and can have the wrong sign where couplings compete.", "A coupling's neighbours are the number of such pairs that an atom of its first site has, on average.", "With the same couplings, quantum spins S would have mean-field and Curie–Weiss temperatures (S + 1)/S times as large as these classical ones.", "With a U the couplings and magnons may still be too strong. Classical spins order too low, which can hide that in the temperature.", "The remaining notes are on the crystal's structure and ground state.", "In our tests on five chlorides and bromides, the gap in r²SCAN with a U was up to 1.5 eV too narrow.", "r²SCAN+U+rVV10 can choose the wrong magnetic order, or give one to a crystal that really has none."], "caution": "Some of these results are doubtful; see the notes after them.", "values": {"neel_temperature_K": null, "mean_field_temperature_K": 0.66, "curie_weiss_temperature_K": -2.0, "model_keeps_the_order": true, "magnon_bandwidth_meV": 0.23, "mean_spins_with_what_they_induce_μB": {"V": 3.0}, "chief_couplings": [{"pair": "V–V", "distance_Å": 8.14, "neighbours": 12, "spins": "67% opposed", "J_meV": -0.04}]}, "structure": {"cell": {"a": 11.509}, "sites": [["Na", "24d", 0, 0.25, 0.25], ["V", "4a", 0, 0, 0], ["Br", "24e", 0.233, 0, 0], ["Cl", "8c", 0.25, 0.25, 0.25]], "relaxed_in": "r²SCAN+U+rVV10 (U = 1 eV on V)", "starting_structure": "a calculated one, made by putting other elements into a structure from the Materials Project or the Crystallography Open Database and relaxing it with the learned potential PET-OMat"}, "ground_state": {"method": "r²SCAN+U+rVV10", "program": "dft", "energy_above_hull_meV_per_atom": 18, "magnetic_order": "antiferromagnetic", "kind_of_order_is_decided_in_this_method": false}, "notes_on_the_results": {"notes": ["They are fitted to E = −Σ J e·e over pairs of unit vectors, so a positive J favours parallel spins. There is 1 coupling, out to 8.1 Å, which takes in those of longer bonds. The fit misses the energies by 0.00 meV per spin, where those energies span 0.34 meV per spin.", "All of one atom's couplings add up to: V +0.17 meV. In such a sum each counts as positive where it favours this order. In the model, parallel spins lie 0.34 meV per spin above this order, with the structure held.", "In the model this order is stable against every small turn, so no spiral, canting or other order lies lower.", "In a classical Monte Carlo (UppASD) it orders at 0.22 K, against 0.66 K in mean field. In two directions or three the order has next to no stiffness against a slow twist, since its couplings are weak there, or cancel. The Monte Carlo's figure then rests on what little holds the order together, and on the shape of the sample that was simulated, so it isn't given as a value. Whether and where the real crystal orders would also depend on quantum fluctuations and on the anisotropy, which is left out.", "The magnons are from linear spin-wave theory without anisotropy, and long waves travel at 0.20 km/s in the fastest direction. The long waves' speed in the slowest direction couldn't be settled. But the long waves depend too much on distant couplings for that to be given as a value.", "The remaining notes are on the crystal's structure and ground state.", "The magnetic order is undecided, since the lowest states are too close to rank with confidence. The spins lie 8.1 Å or more apart and hardly couple, so they would be paramagnetic at all but the lowest temperatures.", "The gap depends on the order: in r²SCAN+U+rVV10 and on the same k-points, another state, with a net moment of 3.0 μB per formula unit, has a gap that is 0.08 eV narrower."]}, "run_times": {"this_property": ["r²SCAN+U+rVV10 single point, 4 runs (30 atoms, spin-polarised): from 5 s (16 k-points) to 23 s (18 k-points) on 16 vCPUs, summing to 51 s.", "UppASD, classical Heisenberg Monte Carlo temperature scan with the model's ground state and spin waves (2 spins and 12 couplings per cell, supercells of some thousands of spins): 19 s on 16 vCPUs (Intel Xeon).", "Together these used 19 vCPU-minutes."]}}